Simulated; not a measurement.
{"formula": "AgF", "space_group": "Fm-3m", "property": "the optical frequencies, with the atoms that move in each", "method": {"name": "lattice dynamics at Γ, starting from the crystal as relaxed in RPBE", "program": "our DFT code", "run_in": "RPBE", "as_run": ["Our DFT code calculated the vibrations at Γ by perturbation theory in RPBE, for the relaxed crystal."], "in_general": "The harmonic frequencies at the zone centre of the primitive cell are calculated in the ground state's own method and magnetic order, for a metal or an insulator. They leave out the longitudinal shift, anharmonicity and the rest of the zone, so they can't show that a crystal is stable. Against 15 or more crystals' measurements, r²SCAN's and HSE06's highest frequency was typically 2 or 3% off, more if soft. Our DFT code gives the force constants, or VASP the forces on displaced atoms, from which our own scripts take them. The scripts impose the crystal's symmetry and the acoustic sum rule, and find the modes."}, "notes": ["Our DFT code calculated the vibrations at Γ by perturbation theory in RPBE, for the relaxed crystal."], "values": {"lowest_optical_vibration_at_Γ_in_cm⁻¹": 124, "highest_vibration_at_Γ_without_the_longitudinal_shift_in_cm⁻¹": 124}, "structure": {"cell": {"a": 5.165}, "sites": [["Ag", "4a", 0, 0, 0], ["F", "4b", 0.5, 0.5, 0.5]], "relaxed_in": "RPBE", "starting_structure": "a measured one from the Crystallography Open Database"}, "notes_on_the_results": {"notes": ["Optical vibrations at Γ in cm⁻¹: 124 (×3). Its kinetic energy is 85% F and 15% Ag. In a polar crystal these are the transverse frequencies.", "Each element's frequency in cm⁻¹, if one of its atoms moved in every primitive cell, all in step, with the other atoms held, as a root mean square over sites and directions: Ag 48 and F 114. That leaves out the forces between an atom and its own copies, the nearest 3.7 Å away, so an atom that moved alone could be far faster. The root mean square of all the frequencies at Γ, with the three acoustic ones as zero, is 87 cm⁻¹."]}, "run_times": {"this_calculation": ["Our DFT code, RPBE DFPT Γ-point phonons with their ground state (2 atoms, 18×18×18 k-mesh): 30 s on 4 vCPUs (Intel Xeon)."]}}